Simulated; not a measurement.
{"formula": "CaTiBi3", "space_group": "Pbcm", "property": "electric field gradients and quadrupole couplings", "method": {"name": "r²SCAN+rVV10", "program": "dft", "known_error": "In our tests on 74 crystals, none a known magnet or with a U, 83 quadrupole couplings lay typically 10% from the measured ones, but small ones can be far off, and in four salts with nearly degenerate d orbitals Fe's Mössbauer splittings were mostly 1.6 to 3 times too large."}, "notes": ["The gradients are for atoms at rest. Vzz is the tensor's principal value of largest size. A coupling is the size of eQVzz/h, for the isotope's tabulated quadrupole moment Q (Stone, IAEA, INDC(NDS)-0833, 2021, and for Bi arXiv:2503.19488). A site's number counts its element's sites in the structure's order. The gradients are calculated with harder PAW data than usual, which can change the gradients at elements other than Bi by about a tenth.", "Spin–orbit coupling is left out, which can move the gradients at and beside Bi. In our tests it moved some heavy elements' by next to nothing, and Bi's in Bi₂Se₃ by over half.", "The gradients are those of the magnetic state, whose order, uneven filling of the orbitals or slight distortion can give a site a gradient or an asymmetry that the structure's symmetry forbids. Where it makes a site's atoms differ, the largest is given. An NQR line leaves out the hyperfine field of that order, which would split it."], "caution": "Some of these results are doubtful; see the notes after them.", "structure": {"cell": {"a": 13.657, "b": 6.459, "c": 6.369}, "sites": [["Ca", "4d", 0.1883, 0.0173, 0.25], ["Ti", "4c", 0.5936, 0.25, 0], ["Bi", "4c", 0.9944, 0.25, 0], ["Bi", "4d", 0.2747, 0.5099, 0.25], ["Bi", "4d", 0.4297, 0.1145, 0.25]], "relaxed_in": "r²SCAN+rVV10", "starting_structure": "a calculated one from the Alexandria database"}, "values": {"sites": {"Ca": {"Vzz_1e21_V_per_m2": -0.73, "asymmetry": 0.54, "isotope": "43Ca", "quadrupole_coupling_size_MHz": 0.721, "highest_NQR_line_MHz": 0.15}, "Ti": {"Vzz_1e21_V_per_m2": -2.6, "asymmetry": 0.26, "isotope": "49Ti", "quadrupole_coupling_size_MHz": 15.5, "highest_NQR_line_MHz": 3.31}, "Bi1": {"Vzz_1e21_V_per_m2": -84.7, "asymmetry": 0.05, "Vzz_axis": "along a", "isotope": "209Bi", "quadrupole_coupling_size_MHz": 864, "highest_NQR_line_MHz": 144}, "Bi2": {"Vzz_1e21_V_per_m2": 68.9, "asymmetry": 0.23, "Vzz_axis": "at 88° to its shortest bond (to Ti)", "isotope": "209Bi", "quadrupole_coupling_size_MHz": 703, "highest_NQR_line_MHz": 117}, "Bi3": {"Vzz_1e21_V_per_m2": 30.2, "asymmetry": 0.97, "isotope": "209Bi", "quadrupole_coupling_size_MHz": 308, "highest_NQR_line_MHz": 47.2}}}, "ground_state": {"method": "r²SCAN+rVV10", "program": "dft", "energy_above_hull_meV_per_atom": 40, "magnetic_order": "antiferromagnetic"}, "notes_on_the_results": {"notes": ["By Löwdin's projections, Bi1's p orbital along the axis of Vzz holds 1.45 electrons, and the two across it 0.99 each on average; Bi2's p orbital along the axis of Vzz holds 1.07 electrons, and the two across it 1.34 each on average; Bi3's p orbital along the axis of Vzz holds 1.09 electrons, and the two across it 1.23 each on average. These counts move charge from anions to cations, so they compare only between sites with like neighbours, and to about 0.03 electron. In our tests such counts followed large changes of a gradient, but not always those of about 10%.", "At Ca and Ti, a coarser mesh of k-points may change the gradient by up to a quarter, or by 0.04 × 10²¹ V/m² where it is small.", "Where the asymmetry is near 1, Vzz's sign and axis say little.", "The remaining notes are on the crystal's structure and ground state.", "Only some starts reach its moments, and DFT often gives such a metal moments that the real one lacks, so this one's may not be real.", "Spin–orbit coupling takes the ground state's density of states at the Fermi level from 0.46 to 0.58 per eV per atom."]}, "run_times": {"this_property": ["r²SCAN+rVV10 single point with electric field gradients, 2 runs (20 atoms, spin-polarised, 800 eV cutoff): 21 min (168 k-points) and 42 min (360 k-points) on 16 vCPUs (Intel Xeon).", "r²SCAN+rVV10 single point (20 atoms, 168 k-points, spin-polarised): 5.0 min on 16 vCPUs (Intel Xeon).", "Together these used 18 vCPU-hours."]}}